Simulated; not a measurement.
{"formula": "LaYO3", "space_group": "Ibca", "property": "lattice thermal conductivity", "of": {"temperature_K": 600}, "method": {"name": "the phonons' Boltzmann equation with three-phonon, four-phonon and isotope scattering, and wave-like tunnelling between branches, on forces from r²SCAN", "program": "The DFT code, phono3py 4.13 and FourPhonon 1.3, with our own scripts for the force constants", "known_error": "In our test of r²SCAN near 300 K on 7 crystals with such strongly damped phonons, it was typically a factor of 1.4 from the measured value, and mostly too low."}, "notes": ["The conductivity is the ordered model's. Scattering by disorder is left out, so the disordered alloy's may be several times lower, above all where it mixes unlike masses.", "The conductivity is a mean over directions, for the perfect lattice as it is at 0 K, whether or not that survives to this temperature.", "The force constants were fitted to the forces in 36 randomly displaced supercells, with Born charges found by perturbation theory with r²SCAN.", "The strongest bonds set the cubic forces' share, which says little of a loosely held atom.", "The carriers' medians are weighted by the heat that each mode carries, and that of the free path needn't be the product of the other two. These medians follow whichever modes still carry the heat, so more scattering can raise them.", "Branches are counted from the lowest at each wavevector.", "The phonons' mesh has 250 wavevectors, and a listed mode's share of the heat is that of all its equivalent wavevectors together. The modes nearest Γ also stand for the longer waves that the mesh misses, so their shares, and those of the lowest frequencies, depend on the mesh.", "Tunnelling between branches is in the conductivity, and is left out of the shares of the heat and of the medians. Tunnelling isn't calculated again for any figure in grains, with one isotope or without four-phonon scattering.", "The grains' walls are taken to scatter every phonon.", "Wavevectors q are in the reciprocal axes of the conventional cell.", "The remaining notes are on the crystal's structure and ground state.", "The gap in r²SCAN is typically 20 to 30% too narrow, by our tests."], "caution": "Some of these results are doubtful; see the notes after them.", "values": {"conductivity_W_per_m_K": 3.0, "conductivity_by_axis_W_per_m_K": {"a": 2.9, "b": 3.0, "c": 3.2}, "isotopically_pure_conductivity_W_per_m_K": 3.0, "conductivity_in_100_nm_grains_W_per_m_K": 2.2, "lattice_thermal_diffusivity_mm2_per_s": 1.3, "isochoric_heat_capacity_MJ_per_m3_K": 2.38, "heat_carriers": {"median_free_path_nm": 36, "median_speed_km_per_s": 2.9, "median_lifetime_ps": 11, "percent_of_heat_capacity_that_carries_half_the_heat": 0.37}, "frequency_below_which_heat_is_carried_cm-1": {"50%": 45, "90%": 127}, "percent_of_heat_by_frequency_cm-1": {"0 to 40": 42, "40 to 60": 27, "60 to 80": 11, "80 to 100": 6, "100 to 120": 4, "120 to 140": 2, "140 to 160": 2, "160 to 180": 2, "over 180": 4}, "percent_of_heat_by_branch": {"1": 27, "2": 24, "3": 24, "4": 3, "5": 1, "6": 2, "7 to 120": 20}, "modes_that_carry_the_most_heat": [{"branch": 3, "at": "q = (0, 0, 1/5)", "equivalent_wavevectors": 2, "frequency_cm-1": 36, "speed_km_per_s": 5.9, "lifetime_ps": 32, "percent_of_heat": 4.3}, {"branch": 3, "at": "q = (0, 1/5, 0)", "equivalent_wavevectors": 2, "frequency_cm-1": 36, "speed_km_per_s": 5.8, "lifetime_ps": 28, "percent_of_heat": 3.7}, {"branch": 3, "at": "q = (1/5, 0, 0)", "equivalent_wavevectors": 2, "frequency_cm-1": 35, "speed_km_per_s": 5.7, "lifetime_ps": 29, "percent_of_heat": 3.6}, {"branch": 3, "at": "q = (0, 1/5, 1/5)", "equivalent_wavevectors": 4, "frequency_cm-1": 52, "speed_km_per_s": 5.9, "lifetime_ps": 12, "percent_of_heat": 2.8}, {"branch": 3, "at": "q = (1/5, 0, 1/5)", "equivalent_wavevectors": 4, "frequency_cm-1": 52, "speed_km_per_s": 5.8, "lifetime_ps": 11, "percent_of_heat": 2.4}, {"branch": 1, "at": "q = (1/5, 0, 1/5)", "equivalent_wavevectors": 4, "frequency_cm-1": 23, "speed_km_per_s": 2.6, "lifetime_ps": 51, "percent_of_heat": 2.4}, {"branch": 1, "at": "q = (1/5, 1/5, 1/5)", "equivalent_wavevectors": 8, "frequency_cm-1": 30, "speed_km_per_s": 2.8, "lifetime_ps": 25, "percent_of_heat": 2.3}, {"branch": 3, "at": "q = (1/5, 1/5, 0)", "equivalent_wavevectors": 4, "frequency_cm-1": 51, "speed_km_per_s": 5.7, "lifetime_ps": 10, "percent_of_heat": 2.3}], "heat_capacity_weighted_anharmonic_linewidth_percent_of_frequency": 4.8, "cubic_forces_at_classical_thermal_displacements_percent_of_harmonic": 21, "four_phonon_percent_of_heat_carrying_phonons_scattering": 6, "tunnelling_percent_of_conductivity": 22}, "structure": {"cell": {"a": 10.971, "b": 10.992, "c": 11.023}, "sites": [["La", "8a", 0, 0, 0], ["La", "8d", 0.25, 0.2236, 0], ["Y", "8c", 0.2182, 0, 0.25], ["Y", "8e", 0, 0.25, 0.2779], ["O", "16f", 0.098, 0.142, 0.1342], ["O", "16f", 0.1308, 0.1037, 0.8497], ["O", "16f", 0.1404, 0.1262, 0.3907]], "relaxed_in": "r²SCAN", "starting_structure": "an ordered model of a disordered alloy, made by putting other elements into a structure from the Materials Project or the Crystallography Open Database and relaxing it with the learned potential PET-OMat"}, "ground_state": {"method": "r²SCAN", "program": "dft", "energy_above_hull_meV_per_atom": 32, "magnetic_order": "none"}, "notes_on_the_results": {"notes": ["The conductivity would be 6% higher without four-phonon scattering, and unchanged in the relaxation-time approximation.", "Our own correction for the longest sound waves, which phono3py's mesh samples poorly, gives 13% of the conductivity.", "At 600 K its phonons are strongly damped. Heat then also shifts their frequencies, which is left out, and can change the value by a third or more.", "A separate calculation of its harmonic spectrum, by frozen waves, found no imaginary mode at its own wavevectors.", "The remaining notes are on the crystal's structure and ground state.", "Another structure of this formula, one from the Materials Project in space group Pnma, lies 16 meV per atom below the crystal."]}, "run_times": {"this_property": ["Drawing of randomly displaced supercells: 3 s on 4 vCPUs (AMD EPYC).", "r²SCAN single point, 40 runs: from 18 s (120 atoms, 2 k-points) to 2.4 min (200 atoms, 4 k-points) on 16 vCPUs, summing to 28 min.", "r²SCAN DFPT permittivity and Born charges with their ground state (40 atoms, 16 k-points, 16-point k-mesh for the density and further k-points of its own for the field's response): 34 s on 16 vCPUs (AMD EPYC).", "phono3py and FourPhonon, phonon Boltzmann transport with three-phonon scattering and randomly sampled four-phonon processes, after a fit of force constants to given forces (40 atoms, 250 three-phonon q-points): 18 min on 16 vCPUs (AMD EPYC).", "Together these used 12 vCPU-hours."]}}